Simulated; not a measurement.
{"formula": "Al2SiO5", "space_group": "Pnma", "property": "surface energy and band edges", "of": {"face": "(2 1 0)", "termination": "half a plane of AlO, with half a plane of O at 0.54 Å, half a plane of O at 0.95 Å, half a plane of SiO2 at 1.54 Å, half a plane of Al at 1.76 Å, half a plane of SiO2 at 1.98 Å, half a plane of O at 2.57 Å, half a plane of O at 2.98 Å, AlO at 3.20 Å, Al at 3.36 Å, half a plane of AlO at 3.52 Å and O at 3.73 Å beneath it as cut"}, "method": {"name": "r²SCAN on a slab, with HSE06 for the band edges that are marked so", "program": "dft", "known_error": "In our tests on ten faces, ionisation energies were on average 0.4 eV off in HSE06 and 0.8 in r²SCAN, and up to 1.1 and 1.7 too low (MgO), and seven faces' affinities 0.3 and 0.4 eV off on average, and up to 0.9 and 1.2; the surface energy is untested."}, "notes": ["The cut parts groups that share a corner in the crystal, and leaves the bridging O on only one of them. Such a face may bond again in a way that wasn't found, and lie much lower.", "The band edges are the crystal's own, and leave out the face's states in the gap.", "The cut isn't flat, but goes round some atoms.", "The cut breaks 13.5 Al–O (1.80 to 1.95 Å) bonds per nm², for the two new faces together.", "The slab is bare and stoichiometric. A learned potential (PET-OMat) chose its cut and starting positions, from which r²SCAN relaxed it, with its middle held. A reconstruction may have been missed.", "The remaining notes are on the crystal's structure and ground state.", "The gap in r²SCAN is typically 20 to 30% too narrow, by our tests."], "caution": "Some of these results are doubtful; see the notes after them.", "values": {"surface_energy_J_per_m2": 1.37, "ionisation_energy_eV": 8.01, "electron_affinity_eV": 2.05, "ionisation_energy_hse06_eV": 8.85, "electron_affinity_hse06_eV": 1.78, "gap_at_face_eV": 4.82, "filled_surface_states_above_valence_top_eV": 0.46, "empty_surface_states_below_conduction_bottom_eV": 0.68, "tensile_surface_stress_averaged_over_directions_N_per_m": 0.9, "outer_atoms_move_out_from_slab_middle_A": {"O": -0.06, "Al": -1.01}}, "structure": {"cell": {"a": 7.68, "b": 5.767, "c": 7.499}, "sites": [["Al", "4a", 0, 0, 0], ["Al", "4c", 0.1549, 0.25, 0.3575], ["Si", "4c", 0.3403, 0.25, 0.8464], ["O", "4c", 0.0017, 0.25, 0.5231], ["O", "4c", 0.0665, 0.25, 0.1431], ["O", "4c", 0.4091, 0.25, 0.6399], ["O", "8d", 0.2227, 0.0143, 0.8742]], "relaxed_in": "r²SCAN", "starting_structure": "a measured one from the Crystallography Open Database", "slab": {"atoms": 192, "thickness_A": 19.2, "surface_cell": {"a": 7.5, "b": 13.86, "gamma": 90.0}}}, "ground_state": {"method": "r²SCAN", "program": "dft", "energy_above_hull_meV_per_atom": 0, "magnetic_order": "none"}, "notes_on_the_results": {"notes": ["Relaxing moves O atoms by up to 1.1 Å, so the values are of a face that has rearranged, and may no longer end as it was cut."]}, "run_times": {"this_property": ["The learned potential PET-OMat, first guess at the structure, which DFT may not use (32 atoms): 12 s on 4 vCPUs (Intel Xeon).", "The learned potential PET-OMat, screening and relaxations of candidate slabs, 4 runs: from 5.0 min (at most 128 atoms, 1 face) to 16 min (at most 128 atoms, 12 faces) on 16 vCPUs, summing to 36 min.", "r²SCAN relaxation in a fixed cell (64 atoms, 9 k-points, cell with vacuum, 5 steps): 40 s on 4 vCPUs (Intel Xeon 6975P-C).", "r²SCAN relaxation in a fixed cell, 5 runs (cell with vacuum): from 21 s (64 atoms, 9 k-points, 6 steps) to 2.7 min (192 atoms, 6 k-points, 6 steps) on 16 vCPUs (AMD EPYC), summing to 6.0 min.", "r²SCAN single point, 6 runs: from 13 s (32 atoms, 48 k-points) to 80 s (64 atoms, 12 k-points, cell with vacuum) on 4 vCPUs, summing to 3.1 min.", "r²SCAN single point, 6 runs (cell with vacuum): from 19 s (128 atoms, 2 k-points) to 1.8 min (192 atoms, 6 k-points) on 16 vCPUs (AMD EPYC), summing to 4.1 min.", "r²SCAN single point with band energies, 3 runs (cell with vacuum): from 67 s (96 atoms, 12 k-points, bands at 22 k-points) to 3.0 min (192 atoms, 6 k-points, bands at 14 k-points) on 16 vCPUs (AMD EPYC), summing to 5.4 min.", "r²SCAN single point with band energies, 2 runs (32 atoms, bands at 1 k-point): 8 s (16 k-points) and 9 s (36 k-points) on 4 vCPUs (AMD EPYC).", "HSE06 single point with band energies (32 atoms, 16 k-points, bands at 2 k-points): 36 s on 16 vCPUs (AMD EPYC).", "HSE06 single point, 2 runs (64 atoms, 6 k-points, cell with vacuum): 4.9 to 8.9 min each on 16 vCPUs (AMD EPYC).", "HSE06 single point (128 atoms, 2 k-points, cell with vacuum): 32 min on 32 vCPUs (AMD EPYC).", "Together these used 35 vCPU-hours.", "These runs were for 3 cuts of its faces together."]}}